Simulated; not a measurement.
{"formula": "SrLa2Ga2", "space_group": "P4/mbm", "property": "magnetic ground state among collinear orders", "method": {"name": "r²SCAN", "program": "dft", "known_error": "On metals with no moment on V to Ni or in an f shell in our tests, it told rightly whether a magnet has a net moment or is an antiferromagnet in 4 of 7, gave moments to 7 of 18 that have no magnetic order, and made weak magnets' moments several times too large. Its competing phases and elements may have used any of our builds. Put on one zero, their energies agreed within 0.13 meV per atom in nine of ten, but about one magnetic run in fifty ended in another state."}, "notes": ["The moments are spins alone, and a site's is that within a sphere whose radius is about 0.4 of its atom's shortest bond."], "caution": "Some of these results are doubtful; see the notes after them.", "structure": {"cell": {"a": 8.273, "c": 4.542}, "sites": [["Sr", "2a", 0, 0, 0], ["La", "4h", 0.1677, 0.6677, 0.5], ["Ga", "4g", 0.3866, 0.8866, 0]], "relaxed_in": "r²SCAN", "starting_structure": "a calculated one from the Alexandria database"}, "values": {"magnetic_order": "antiferromagnetic", "kind_of_order_is_decided_in_this_method": true, "net_moment_μB_per_formula_unit": 0.0, "site_moments_μB": {"La": [0.1, -0.1]}, "list_of_orders": [{"order": "the ground state's order", "energy_meV_per_magnetic_atom": -12.9}, {"order": "parallel spins", "energy_meV_per_magnetic_atom": 0}, {"order": "no moments", "energy_meV_per_magnetic_atom": 23}]}, "ground_state": {"method": "r²SCAN", "program": "dft", "energy_above_hull_meV_per_atom": 71}, "notes_on_the_results": {"notes": ["By their coarse meshes of k-points, the list's energies can be several meV off.", "Spins are parallel out to 4.35 Å, and opposed in all of the La–La pairs at 4.54 Å and in all at 6.00 Å. The spins form alternating (001) layers, 4.5 Å apart. Only some starts reach its moments, and DFT often gives such a metal moments that the real one lacks, so this one's may not be real.", "This is the lowest state found from seven collinear starts. The list's distances and energies, per La, are from rougher runs with fewer k-points, on the structure relaxed from parallel spins. With the two compared states relaxed and with the full k-points, this state lies 15.2 meV per La below parallel spins. Most of the moment lies outside the spheres of the atoms that count as magnetic, so these energies aren't couplings between those atoms' spins."]}}